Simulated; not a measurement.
{"formula": "Y3Mg3PtZn2", "space_group": "P-62m", "property": "optical response and colour of a metal", "method": {"name": "r²SCAN", "program": "dft", "known_error": "In our tests on 21 metals, its reflectance near 633 nm missed the measured one by 4 percentage points in the median, but by 19 to 28 in copper, TiN and AuAl₂, and in an earlier test by 38 in VN."}, "notes": ["The spectrum is that of independent particles, without local fields or spin–orbit coupling. The free electrons' damping isn't calculated, but taken as 0.1 eV. The transitions between bands are smeared by 0.1 eV, and their lifetimes, which would smooth peaks and dips, are left out.", "A reflectance is a flat surface's at normal incidence, and the colour is that of its mirror reflection in daylight. They and ε are means over polarisations. The film is free-standing and has that mean ε, and the sunlight is AM1.5G. The sphere is far smaller than the wavelength, and a value for a range is a mean over photon energy. The dip is the lowest clear local minimum from 390 to 750 nm, and its place is only rough.", "The lowest plasmon is taken as the first energy at which ε₁ rises through zero with an ε₂ under 2, or under 5 if that zero is sharp. The strongest peak of energy loss can lie far higher. Over 8 eV ε₁ often grazes zero, so the plasmon can be many eV wide, and another zero could have counted. Its energy hasn't been tested against measurement."], "structure": {"cell": {"a": 7.42, "c": 4.216}, "sites": [["Y", "3f", 0.4047, 0, 0], ["Mg", "3g", 0.7616, 0, 0.5], ["Pt", "1a", 0, 0, 0], ["Zn", "2d", "1/3", "2/3", 0.5]], "relaxed_in": "r²SCAN", "starting_structure": "a calculated one from the Open Quantum Materials Database"}, "values": {"unscreened_plasma_energy_of_free_electrons_eV": 3.47, "least_unscreened_plasma_energy_over_polarisations_eV": 2.84, "polarisation_of_plasmon_and_onset": "along c", "lowest_plasmon_eV": 11.69, "interband_onset_eV": null, "reflectance_percent": {"450 nm": 45, "550 nm": 66, "633 nm": 65, "650 nm": 64}, "permittivity_at_633_nm": {"ε1": -9.5, "ε2": 17}, "dip_in_reflectance": {"wavelength_nm": 420, "reflectance_percent": 41}, "interband_ε2": {"0.5 eV": 59, "0.75 eV": 45, "1 eV": 31, "1.25 eV": 25, "1.5 eV": 22, "2 eV": 16, "3 eV": 7.7, "5 eV": 8.0}, "plasmonic_quality_−ε1/ε2_at_633_nm": 0.55, "colour_CIELAB": {"L*": 84, "a*": -6, "b*": 16, "C*": 17}, "sunlight_absorbed_by_an_opaque_piece_percent": 37, "daylight_through_a_10_nm_film_percent": 33, "width_of_hyperbolic_range_eV": 0.0, "absorption_of_a_small_sphere_in_water_um2_per_um3": {"400 to 700 nm": 28, "700 to 1350 nm": 5.7}, "mean_interband_ε2_from_800_to_2500_nm": 33}, "ground_state": {"method": "r²SCAN", "program": "dft", "energy_above_hull_meV_per_atom": 24, "magnetic_order": "none"}, "notes_on_the_results": {"notes": ["The free electrons' plasma energy is 3.47 eV (2.8 across c and 4.5 along c). The plasmon is given for light polarised along c, where the crystal conducts best. That polarisation's ε₁ first rises through zero at 3.62 eV, but with an ε₂ of 4.8 that is too damped to count as a plasmon. With such a loss a zero counts only if its width is under a fifth of its energy, and this one's width is 1.30 eV. The lowest zero that is sharp, or has little loss, is the plasmon at 11.69 eV.", "Up to 8 eV, the mean ε₂ of the transitions between bands has a local peak of 8.3 at 4.9 eV. For light polarised along c, the ε₂ of the transitions between bands is already over 1 at 0.3 eV, the lowest energy that is looked at, so no onset is given. A clear window, in which it stays under 1 just above the plasmon, is looked for only where the plasmon lies under 5 eV.", "At 633 nm, depending on the polarisation, it reflects 63% across c and 69% along c, a contrast of 6 points.", "Between 0.5 and 5 eV, a small sphere of it in water absorbs with its most prominent peak at 3.64 eV, where its cross-section for each volume is 62 μm² per μm³ and ε is −1.9 + 5.4i for the polarisation that absorbs most. The sphere's plasmon needs ε₁ near −3.5 and a small ε₂.", "From 3.63 eV to 4.05 eV, ε₁ is negative for one polarisation and positive for another, and that is the widest of several such stretches. But to count as hyperbolic it has to be larger in size than ε₂ in both, and no such range is 0.05 eV wide. Within that stretch it comes nearest at 3.76 eV, where ε is −1.3 + 4.9i across c and 1.3 + 4.9i along c."]}, "run_times": {"this_property": ["r²SCAN single point with independent-particle optics (9 atoms, 360 k-points, 132 bands, k·p interpolation between the k-points): 65 s on 4 vCPUs (AMD EPYC)."]}}